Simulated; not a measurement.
{"formula": "MnGa2AsO8", "space_group": "Cmmm", "property": "orbital make-up of the electronic states", "method": {"name": "r²SCAN+U (U = 1.7 eV on Mn), with Löwdin's projections of the states", "program": "our DFT code", "known_error": "In our tests on eleven compounds of Cr to Ni, VASP's U, which acts on other orbitals than our DFT code's, gave the d states 1 to 9 points more of the valence edge, in one made the lowest empty state another band's, and moved the d states' centre up by up to 0.4 eV and the anion's p down by up to 0.6 in the five where those were compared, while another choice of orbitals often changes a share by 10 to 60% of itself."}, "notes": ["Our DFT code projects the states on free atoms' orbitals, made orthogonal by Löwdin's method, and our own script averages over energy, so counts and shares are approximate.", "A shell's centre is the mean energy of the middle 80% of its filled states, over all its element's atoms, and its marks are the means around their 10% and 90% points. Its count includes its share of the bonds, so a formally empty shell has one too.", "What a shell has below the lowest energy that is counted, as in the 2s bands of N, O and F, is left out, so its count can be short.", "Energies are from the Fermi level, and states are counted down to −12 eV, or −17 for Ga 4s and As 4s. A shell may have gaps between its marks, so its centre is a mean and needn't be a level. Weight in a distant band can pull a mark far out, and the centre too.", "The U lowers the filled states of the shell that it acts on and raises the empty ones, so these figures depend on its size.", "Densities of states are of both spins, and are converged to about 5%, except beside narrow peaks and in dips. Those at the Fermi level are averaged over about 0.1 eV, so beside a steep edge they take in its tail.", "The rest of the states lies in shells that aren't named, such as most elements' outer s, or in no orbital, as between the atoms. Most metals' empty p shells aren't projected on, so their neighbours' counts and shares take in part of that weight.", "The remaining notes are on the crystal's structure and ground state.", "r²SCAN+U can choose the wrong magnetic order, or give one to a crystal that really has none."], "caution": "The crystal's structure or ground state is in some doubt; see the notes after the results.", "structure": {"cell": {"a": 6.196, "b": 6.443, "c": 5.8}, "sites": [["Mn", "2a", 0, 0, 0], ["Ga", "4l", 0, 0.5, 0.2511], ["As", "2d", 0, 0, 0.5], ["O", "4g", 0.2987, 0, 0], ["O", "4h", 0.2936, 0, 0.5], ["O", "8n", 0, 0.1857, 0.2581]], "relaxed_in": "r²SCAN+U (U = 1.7 eV on Mn)", "starting_structure": "a calculated one from the Alexandria database"}, "values": {"filled_shells": {"Mn 3d": {"electrons_per_atom": 4.7, "centre_eV": -3.93, "lower_mark_eV": -5.9, "upper_mark_eV": -1.5}, "Ga 4s": {"electrons_per_atom": 0.5, "centre_eV": -5.96, "lower_mark_eV": -7.9, "upper_mark_eV": -3.1}, "Ga 4p": {"electrons_per_atom": 0.7, "centre_eV": -3.99, "lower_mark_eV": -6.8, "upper_mark_eV": -1.7}, "As 4s": {"electrons_per_atom": 0.7, "centre_eV": -9.48, "lower_mark_eV": -11.0, "upper_mark_eV": -7.0}, "As 4p": {"electrons_per_atom": 1.1, "centre_eV": -5.55, "lower_mark_eV": -7.0, "upper_mark_eV": -3.2}, "O 2p": {"electrons_per_atom": 4.9, "centre_eV": -2.66, "lower_mark_eV": -6.1, "upper_mark_eV": -0.5}}, "states_at_the_fermi_level_per_eV_per_atom": 0.37, "mean_states_per_eV_per_atom_in_ranges_from_the_fermi_level": {"−1.5 to 0 eV": 0.79, "−0.3 to 0 eV": 0.67, "0 to 0.3 eV": 0.25, "0 to 1.5 eV": 0.056}, "shares_at_the_fermi_level_percent": {"O 2p": 93, "Mn 3d": 5, "the rest": 2}, "states_at_the_fermi_level_per_eV_per_atom_of_its_element": {"Mn 3d": 0.24, "Ga 4s": 0.0, "Ga 4p": 0.008, "As 4s": 0.0, "As 4p": 0.005, "O 2p": 0.51}}, "ground_state": {"method": "r²SCAN+U", "program": "our DFT code", "energy_above_hull_meV_per_atom": 93, "magnetic_order": "ferromagnetic"}, "notes_on_the_results": {"notes": ["Within 1.5 eV of the Fermi level the density of states, per eV and atom and averaged over about 0.1 eV, is highest (1.06) at −0.75 eV. It stays above half of that from −1.53 to −0.08 eV, which reaches beyond those 1.5 eV. Within 1.5 eV of the Fermi level it is lowest (0.000) at +1.30 eV.", "The remaining notes are on the crystal's structure and ground state.", "The electrons with a U may settle in several states, and this is the lowest that a search found in this cell.", "The ground state's Fermi level lies about 0.6 eV below a gap of about 1.5 eV, with 1 hole between them for every 12 atoms.", "The crystal comes out as a metal with its U, which suits insulators: a U favours moments, and an order of charges or orbitals that would open a gap can be missed."]}, "run_times": {"this_property": ["Our DFT code, r²SCAN+U single point with density of states (12 atoms, 384 k-points, 2,700-point k-mesh for the density of states, spin-polarised): 52 s on 16 vCPUs (AMD EPYC)."]}}